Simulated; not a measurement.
{"formula": "C4H12Cu3N20", "space_group": "P-1", "property": "orbital make-up of the electronic states", "method": {"name": "r²SCAN+rVV10, with Löwdin's projections of the states", "program": "our DFT code", "known_error": "In our tests on 61 crystals, our DFT code and VASP agreed within 0.05 eV on a centre and 1 point on a share nine times in ten, but another choice of orbitals often changes a share by 10 to 60% of itself, and typically moves a centre by 0.1 eV, or by 0.3 for an early metal's d and 0.7 for a metal's p."}, "notes": ["Our DFT code projects the states on free atoms' orbitals, made orthogonal by Löwdin's method, and our own script averages over energy, so counts and shares are approximate.", "A shell's centre is the mean energy of the middle 80% of its filled states, over all its element's atoms, and its marks are the means around their 10% and 90% points. Its count includes its share of the bonds, so a formally empty shell has one too.", "Energies are from the valence-band top, and states are counted down to −12 eV. A shell may have gaps between its marks, so its centre is a mean and needn't be a level. Weight in a distant band can pull a mark far out, and the centre too.", "The shares of the highest filled and the lowest empty state are means over any states that are degenerate with them. Those within 0.3 eV can differ, since a flatter band nearby can outweigh that state.", "The rest of the states lies in shells that aren't named, such as most elements' outer s, or in no orbital, as between the atoms. Most metals' empty p shells aren't projected on, so their neighbours' counts and shares take in part of that weight.", "The remaining notes are on the crystal's structure and ground state.", "r²SCAN makes azides too stable beside N₂. So an azide can seem stable though the real one would release energy by giving off N₂.", "Without a U, the gap in r²SCAN+rVV10 of a compound with moments on an open d shell can be several times too narrow.", "r²SCAN+rVV10 can choose the wrong magnetic order, or give one to a crystal that really has none."], "caution": "Some of these results are doubtful; see the notes after them.", "values": {"filled_shells": {"Cu 3d": {"electrons_per_atom": 9.3, "centre_eV": -2.48, "lower_mark_eV": -4.7, "upper_mark_eV": -0.9}, "C 2p": {"electrons_per_atom": 3.0, "centre_eV": -5.71, "lower_mark_eV": -8.9, "upper_mark_eV": -3.6}, "N 2p": {"electrons_per_atom": 3.3, "centre_eV": -5.44, "lower_mark_eV": -8.6, "upper_mark_eV": -0.9}, "H 1s": {"electrons_per_atom": 0.7, "centre_eV": -6.03, "lower_mark_eV": -10.6, "upper_mark_eV": -3.4}}, "shares_within_0.3_eV_of_the_valence_band_top_percent": {"N 2p": 66, "Cu 3d": 30, "H 1s": 1, "the rest": 3}, "shares_within_0.3_eV_of_the_conduction_band_bottom_percent": {"Cu 3d": 49, "N 2p": 43, "the rest": 8}, "shares_of_the_highest_filled_state_percent": {"N 2p": 60, "Cu 3d": 36, "the rest": 3}, "shares_of_the_lowest_empty_state_percent": {"Cu 3d": 57, "N 2p": 31, "the rest": 11}, "other_spins_edge_below_the_valence_band_top_eV": 0.01, "other_spins_edge_above_the_conduction_band_bottom_eV": 2.48, "top_and_bottom_have_opposite_spins": false}, "structure": {"cell": {"a": 8.387, "b": 10.342, "c": 11.311, "alpha": 104.28, "beta": 106.37, "gamma": 112.49}, "sites": [["Cu", "2i", 0.0173, 0.3171, 0.2983], ["Cu", "2i", 0.133, 0.4204, 0.0735], ["Cu", "2i", 0.2502, 0.5848, 0.8977], ["C", "2i", 0.0486, 0.0553, 0.3267], ["C", "2i", 0.0816, 0.9202, 0.6119], ["C", "2i", 0.2992, 0.8188, 0.6183], ["C", "2i", 0.3226, 0.975, 0.825], ["N", "2i", 0.0256, 0.4125, 0.8889], ["N", "2i", 0.086, 0.7002, 0.2136], ["N", "2i", 0.114, 0.7403, 0.9447], ["N", "2i", 0.1048, 0.5496, 0.7049], ["N", "2i", 0.1533, 0.503, 0.621], ["N", "2i", 0.1497, 0.1927, 0.3037], ["N", "2i", 0.1961, 0.8034, 0.3115], ["N", "2i", 0.1795, 0.8629, 0.0341], ["N", "2i", 0.1898, 0.8598, 0.6874], ["N", "2i", 0.2, 0.4562, 0.5414], ["N", "2i", 0.2315, 0.4665, 0.27], ["N", "2i", 0.2127, 0.2375, 0.0153], ["N", "2i", 0.2421, 0.9809, 0.1175], ["N", "2i", 0.3256, 0.3475, 0.7904], ["N", "2i", 0.3685, 0.5811, 0.3585], ["N", "2i", 0.362, 0.5993, 0.0875], ["N", "2i", 0.3683, 0.259, 0.0577], ["N", "2i", 0.4789, 0.73, 0.8982], ["N", "2i", 0.4994, 0.6894, 0.4433], ["N", "2i", 0.478, 0.3749, 0.8515], ["H", "2i", -0.0006, 0.8361, 0.5079], ["H", "2i", 0.0308, 0.0435, 0.7691], ["H", "2i", 0.1501, 0.0346, 0.3929], ["H", "2i", 0.1815, 0.0273, 0.613], ["H", "2i", 0.1742, 0.1629, 0.2205], ["H", "2i", 0.2029, 0.7288, 0.5186], ["H", "2i", 0.2446, 1.005, 0.8788], ["H", "2i", 0.2796, 0.263, 0.3832], ["H", "2i", 0.3849, 0.7818, 0.678], ["H", "2i", 0.3941, 0.9181, 0.6071], ["H", "2i", 0.4008, 0.9276, 0.8769], ["H", "2i", 0.4235, 0.0778, 0.8211]], "relaxed_in": "r²SCAN+rVV10", "starting_structure": "a measured one from the Crystallography Open Database"}, "ground_state": {"method": "r²SCAN+rVV10", "program": "our DFT code", "energy_above_hull_meV_per_atom": 399, "magnetic_order": "ferromagnetic", "kind_of_order_is_decided_in_this_method": false}, "notes_on_the_results": {"notes": ["What a shell has below the lowest energy that is counted, as in the 2s bands of N, O and F, is left out, so its count can be short. That limit may run through a band here, so the marks and centres of H 1s may depend on it.", "The remaining notes are on the crystal's structure and ground state.", "Its volume ends 7% smaller than in the measured structure from which it began. The calculation leaves out thermal and zero-point expansion.", "The magnetic order is undecided, since the lowest states are too close to rank with confidence.", "The gap depends on the order: in r²SCAN+rVV10 and on the same k-points, another state, with opposed spins and no net moment, has a gap that is 0.13 eV wider."]}, "run_times": {"this_property": ["Our DFT code, r²SCAN+rVV10 single point with density of states (78 atoms, 48 k-points, 336-point k-mesh for the density of states, spin-polarised): 13 min on 16 vCPUs (AMD EPYC)."]}}